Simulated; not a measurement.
{"formula": "K3NpSe4", "space_group": "P2/c", "property": "magnetic ordering temperature, exchange couplings and magnons", "method": {"name": "r²SCAN+rVV10 fit to collinear orders' energies, with a classical Monte Carlo", "program": "The DFT code and UppASD 6.0.2", "known_error": "Our tests had too few crystals with such spins to give its error."}, "notes": ["The couplings are from the energies of collinear orders, with the relaxed crystal held. 14 runs were made, in cells of up to 32 atoms. The k-meshes have 20 to 40 points.", "The Curie–Weiss temperature is much rougher than an ordering temperature, and can have the wrong sign where couplings compete.", "With the same couplings, quantum spins S would have mean-field and Curie–Weiss temperatures (S + 1)/S times as large as these classical ones.", "The remaining notes are on the crystal's structure and ground state.", "A partly filled 5f shell has several states in r²SCAN, and a calculation can end in one that is up to 0.1 eV per atom above the lowest, with another gap and another ranking of the magnetic orders.", "The ground state's moments on neptunium are the spins alone, without the orbital moments that spin–orbit coupling brings. The real moments on neptunium, and their order, may be quite different, or they may vanish.", "r²SCAN puts the filled 5f levels of neptunium too high and the empty ones too low, so the real gap may be much wider than r²SCAN's.", "r²SCAN+rVV10 can choose the wrong magnetic order, or give one to a crystal that really has none."], "caution": "Some of these results are doubtful; see the notes after them.", "structure": {"cell": {"a": 7.999, "b": 9.023, "c": 7.398, "beta": 109.75}, "sites": [["K", "2e", 0, 0.1157, 0.25], ["K", "2e", 0, 0.6125, 0.25], ["K", "2f", 0.5, 0.3851, 0.25], ["Np", "2f", 0.5, 0.8783, 0.25], ["Se", "4g", 0.2769, 0.3302, 0.5392], ["Se", "4g", 0.3033, 0.103, 0.9993]], "relaxed_in": "r²SCAN+rVV10", "starting_structure": "a calculated one from the Alexandria database"}, "values": {"neel_temperature_K": null}, "ground_state": {"method": "r²SCAN+rVV10", "program": "dft", "energy_above_hull_meV_per_atom": 55, "magnetic_order": "antiferromagnetic"}, "notes_on_the_results": {"notes": ["Because of the f moments of Np, none of the figures below is given as a value.", "They are fitted to E = −Σ J e·e over pairs of unit vectors, so a positive J favours parallel spins. There are 5 couplings, out to 8.0 Å, which take in those of longer bonds. Of the couplings, 1 is too small to tell from none, and taken as none. The fit misses the energies by 0.42 meV per spin, where those energies span 130 meV per spin. The spins are Np 2.0 μB, as their shares of the net moment when all are parallel. Spin–orbit coupling is left out, and the functional describes the f moments of Np badly, so what follows may be far from the truth.", "The chief couplings in meV, each with the first atom's number of such neighbours and how their spins lie: Np–Np +63.4 (2 at 4.30 Å, parallel), +19.9 (2 at 7.40 Å, parallel), −0.41 (2 at 7.91 Å, opposed), −0.41 (2 at 8.00 Å, opposed).", "All of one atom's couplings add up to: Np +168 meV. In such a sum each counts as positive where it favours this order. In the model, parallel spins lie 1.6 meV per spin above this order, with the structure held.", "In the model this order is stable against every small turn, so no spiral, canting or other order lies lower.", "In a classical Monte Carlo (UppASD) it orders at 89 K, against 650 K in mean field. Its couplings of over a twentieth of the strongest join the spins only into chains. The Monte Carlo's figure then rests on what little holds the order together, and on the shape of the sample that was simulated, so it isn't given as a value. Whether and where the real crystal orders would also depend on quantum fluctuations and on the anisotropy, which is left out. The Curie–Weiss temperature is +638 K for these classical spins.", "Magnons, by UppASD's linear spin-wave theory without anisotropy: their band is 258 meV wide, and a softer mode lies below the long waves, so no speed is given for them."]}, "run_times": {"this_property": ["r²SCAN+rVV10 single point, 13 runs (spin-polarised): from 62 s (16 atoms, 40 k-points) to 21 min (32 atoms, 20 k-points) on 16 vCPUs (Intel Xeon), summing to 90 min.", "r²SCAN+rVV10 single point (32 atoms, 24 k-points, spin-polarised): 6.0 min on 32 vCPUs (Intel Xeon).", "UppASD, classical Heisenberg Monte Carlo temperature scan with the model's ground state and spin waves (4 spins and 16 couplings per cell, supercells of some thousands of spins): 19 s on 16 vCPUs (AMD EPYC).", "Together these used 27 vCPU-hours."]}}